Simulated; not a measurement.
{"property": "binding energies and charge levels of a defect pair", "host": "orthorhombic Si₂N₂O", "formula": "Si2N2O", "space_group": "Cmc2_1", "defect": "C on a site of N next to N on a site of O", "symbol": "C_N–N_O", "method": "The defects' values and the gaps are calculated by DFT, and not measured. The main ones are the hybrid HSE06's, with PBE0's and r²SCAN's beside them where those were obtained. The program is the DFT code, a plane-wave PAW code, at 420 eV, with one mean-value k-point in each supercell. In every functional the cell is held at r²SCAN's lattice, and the host's sites and the distances between them are r²SCAN's. At each charge r²SCAN relaxed many starts in the small cell (sites, bonds made or broken, spins and random moves), and the best of those in the main cell. HSE06 then relaxed the best few at the charges that might be stable, with further starts where a carrier might settle on one atom. PBE0, whose gap is wider, relaxed HSE06's lowest states again. Charged cells have Kumagai and Oba's correction (Phys. Rev. B 89, 195205), by our own code, with the static permittivity. Band edges are the perfect crystal's in the same functional, a hybrid's from a coarse mesh plus r²SCAN's change to a fine one, and they aren't shifted to the measured gap. As a check of the size, r²SCAN's lowest structures were relaxed again in the large cell. There is no spin–orbit coupling, dispersion term or vibrational energy. Each run's spin is collinear and fixed. Open shells with no net spin were tried only on dangling bonds in a covalent crystal, or where some moments had turned over by themselves. Holes on separate anions were mostly tried only with parallel spins, so their net spin is undecided.", "known_error": "Against 60 measured levels of pairs, most of them in Si and none a deep one in an oxide, this method's HSE06 missed by 0.09 eV on average and by at most 0.42, so close levels or spins may be in the wrong order, and 14 of the 60 came out metastable or at or beyond a band's edge. Against 18 measured binding energies HSE06 missed by 0.21 eV on average and by at most 0.74, nearly always binding too strongly. Other functionals' values weren't checked against measurements. Levels in wide-gap oxides and nitrides are probably less sure, since they move with the share of exact exchange. The large cell moved about 95% of r²SCAN's levels and bindings by 0.09 eV or less, though it tends to move a layered host's further. Searching 61 defects again, with three times the random moves, found a lower state in HSE06 for 5 of them, by 0.2 to 0.5 eV, and at 7 of 183 stable charges.", "definitions": "The two parts are nearest neighbours of their kinds of site, and an interstitial lies beside its partner or on an atom beside it. A binding energy is the separate parts' energy less the pair's, so it's positive where they attract. At a fixed charge the parts share it in the cheapest way that their counted states allow, which may leave a hole (h⁺) or an electron (e⁻) to the crystal. At a given Fermi level each has its own stable charge, and electrons come and go at that level. A neutral defect is the lowest of its neutral state and its charged ones with their carriers given to the crystal, at the band's edge or self-trapped. Each charge has the lowest sites, shape and spin that were found for it, so a level may join states on unlike sites. Levels are thermodynamic. Stable charges, structures and unlabelled values are HSE06's. A level at or just beyond an edge is of a localised state, and may lie inside the real gap, above all where HSE06's is too narrow. Another functional's values are for the same charges, from its own valence band, and may lie outside its own gap. They're left out where no such state was obtained in it, or its lowest isn't counted. A state isn't counted if a carrier has over 30% of its weight spread on the far half of the atoms, so shallow, hydrogen-like levels are missing, and such a donor or acceptor shows as charged across the gap. Nor is one in which the host breaks down at an extreme charge, by joining its anions with more holes than the parts bring or by further atoms leaving their sites, though most that have a milder charge's shape do count, as do most pairs with v_O at +2. Such states weren't searched in full. A state's energy is its cell's less the perfect cell's, with its electrons exchanged at the valence band's top and no reservoir for its atoms. Its nearest atoms are in Å from its middle. An atom's moment is the spin in its share of the cell, which can be a neighbour's dangling bond's. A small v is a vacancy.", "notes_with_values_in_HSE06_unless_they_name_another_method": ["Some of these results are doubtful; see the notes after them."], "band_gap_eV": {"HSE06": 6.61, "PBE0": 7.36, "r2SCAN": 5.61}, "binding_energies": {"at_fixed_charge": [{"reaction": "C_N(+1) + N_O(+1) → C_N–N_O(+2)", "binding_eV": {"HSE06": 0.85, "PBE0": 0.88, "r2SCAN": 0.21, "r2SCAN_in_the_large_cell": 0.26}}, {"reaction": "C_N(0) + N_O(+1) → C_N–N_O(+1)", "binding_eV": {"HSE06": 0.78, "PBE0": 0.78, "r2SCAN": 0.42, "r2SCAN_in_the_large_cell": 0.48}}, {"reaction": "C_N(0) + N_O(0) → C_N–N_O(0)", "binding_eV": {"HSE06": 0.23, "PBE0": 0.22, "r2SCAN": 0.05, "r2SCAN_in_the_large_cell": 0.05}}, {"reaction": "C_N(0) + N_O(-1) → C_N–N_O(-1)", "binding_eV": {"HSE06": 0.1, "PBE0": 0.09, "r2SCAN": 0.11, "r2SCAN_in_the_large_cell": 0.11}}, {"reaction": "C_N(-1) + N_O(-1) → C_N–N_O(-2)", "binding_eV": {"HSE06": -0.66, "PBE0": -0.66, "r2SCAN": -0.67, "r2SCAN_in_the_large_cell": -0.66}}], "by_fermi_level_in_HSE06": [{"fermi_level": "the valence band's top", "reaction": "C_N(+1) + N_O(+1) → C_N–N_O(+2)", "binding_eV": {"HSE06": 0.85}}, {"fermi_level": "mid-gap", "reaction": "C_N(-1) + N_O(-1) → C_N–N_O(-1) + e⁻", "binding_eV": {"HSE06": -0.52}}, {"fermi_level": "the conduction band's bottom", "reaction": "C_N(-1) + N_O(-1) → C_N–N_O(-2)", "binding_eV": {"HSE06": -0.66}}], "between_neutral_defects_in_HSE06": {"binding_eV": {"HSE06": 0.23}, "with_their_carriers_in_the_crystal": []}, "further_apart_in_r2SCAN": {"charge": -2, "about": "Some pairings beyond nearest neighbours, on the nearest pair's kinds of site, each relaxed once at its spin, with no search. A negative energy means that it's bound more strongly.", "pairings": [{"sites_apart_Å": 3.89, "energy_above_the_nearest_pair_eV": {"r2SCAN": -0.11}}]}}, "stable_charges_in_HSE06": [2, 1, 0, -1, -2], "charge_transition_levels": [{"transition": "(+2/+1)", "above_valence_band_eV": {"HSE06": 0.2, "PBE0": 0.59, "r2SCAN": -0.56, "r2SCAN_in_the_large_cell": -0.57}, "below_conduction_band_in_HSE06_eV": 6.41}, {"transition": "(+1/0)", "above_valence_band_eV": {"HSE06": 0.85, "PBE0": 1.23, "r2SCAN": 0.2, "r2SCAN_in_the_large_cell": 0.26}, "below_conduction_band_in_HSE06_eV": 5.76}, {"transition": "(0/-1)", "above_valence_band_eV": {"HSE06": 2.25, "PBE0": 2.64, "r2SCAN": 1.43, "r2SCAN_in_the_large_cell": 1.44}, "below_conduction_band_in_HSE06_eV": 4.35}, {"transition": "(-1/-2)", "above_valence_band_eV": {"HSE06": 3.44, "PBE0": 3.83, "r2SCAN": 2.85, "r2SCAN_in_the_large_cell": 2.85}, "below_conduction_band_in_HSE06_eV": 3.16}], "parts_alone": {"C_N": {"stable_charges_in_HSE06": [1, 0, -1], "charge_transition_levels": [{"transition": "(+1/0)", "above_valence_band_eV": {"HSE06": 0.13, "PBE0": 0.49, "r2SCAN": -0.35, "r2SCAN_in_the_large_cell": -0.35}, "below_conduction_band_in_HSE06_eV": 6.48}, {"transition": "(0/-1)", "above_valence_band_eV": {"HSE06": 2.68, "PBE0": 3.08, "r2SCAN": 2.07, "r2SCAN_in_the_large_cell": 2.07}, "below_conduction_band_in_HSE06_eV": 3.92}]}, "N_O": {"stable_charges_in_HSE06": [1, 0, -1], "charge_transition_levels": [{"transition": "(+1/0)", "above_valence_band_eV": {"HSE06": 0.29, "PBE0": 0.67, "r2SCAN": -0.16, "r2SCAN_in_the_large_cell": -0.16}, "below_conduction_band_in_HSE06_eV": 6.32}, {"transition": "(0/-1)", "above_valence_band_eV": {"HSE06": 2.12, "PBE0": 2.51, "r2SCAN": 1.49, "r2SCAN_in_the_large_cell": 1.5}, "below_conduction_band_in_HSE06_eV": 4.48}]}}, "states": [{"method": "HSE06", "charge": 3, "stable_for_fermi_levels_eV": null, "net_spin_μB": 1, "structure": "One C lies 0.37 Å from a 3-fold site of N, with 1 N at 1.22 Å and 2 Si at 1.88 to 1.89 Å. One N lies between the sites, with 1 C at 1.22 Å and 1 Si at 1.77 Å. A 2-fold site of O is empty, 3.55 Å from the C and 2.65 Å from the N. Those two atoms are 1.22 Å apart. Its largest moments, in μB, are 0.58 on N and 0.12 on C.", "energy_eV": {"HSE06": 321.953}, "of_which_Kumagai_Oba_correction_eV": 2.278}, {"method": "HSE06", "charge": 2, "stable_for_fermi_levels_eV": [0.0, 0.2], "net_spin_μB": 0, "structure": "One C lies 0.93 Å from a 3-fold site of N, with 1 N at 1.32 Å and 2 Si at 1.79 to 1.92 Å. One N lies 0.77 Å from a 2-fold site of O, with 1 C at 1.32 Å and 2 Si at 1.76 to 1.86 Å. Those two atoms are 1.32 Å apart.", "energy_eV": {"HSE06": 321.562}, "of_which_Kumagai_Oba_correction_eV": 1.021, "nearest_atoms": ["C 0.42 0.18 -0.47", "N -0.42 -0.18 0.47", "Si 1.21 -0.12 1.11", "Si -2.26 -0.04 0.77", "Si 0.62 1.71 -1.61"], "next_state_found": {"method": "HSE06", "higher_by_eV": {"HSE06": 0.43}, "net_spin_μB": 0, "structure": "One C lies between the sites, with 1 N at 1.30 Å and 2 Si at 1.83 to 2.03 Å. A 2-fold site of O is empty, 2.38 Å from the C. Of the host's other atoms, these have drawn apart: Si–N from 1.73 to 2.69 Å."}}, {"method": "HSE06", "charge": 1, "stable_for_fermi_levels_eV": [0.2, 0.85], "net_spin_μB": 1, "structure": "One C lies 0.56 Å from a 3-fold site of N, with 1 N at 1.47 Å and 3 Si at 1.83 to 2.02 Å. One N lies 0.91 Å from a 2-fold site of O, with 1 C at 1.47 Å and 2 Si at 1.71 to 1.87 Å. Those two atoms are 1.47 Å apart. Its largest moments, in μB, are 0.45 on N and 0.28 on C.", "energy_eV": {"HSE06": 321.758}, "of_which_Kumagai_Oba_correction_eV": 0.274, "nearest_atoms": ["C 0.52 0.15 -0.50", "N -0.52 -0.15 0.50", "Si 1.00 0.06 1.26", "Si -2.33 0.11 0.89", "Si 0.51 1.82 -1.40", "Si 1.89 -1.09 -1.31"], "next_state_found": {"method": "HSE06", "higher_by_eV": {"HSE06": 0.16}, "net_spin_μB": 1, "structure": "One N lies 0.92 Å from a 2-fold site of O, with 1 C at 1.47 Å and 2 Si at 1.69 to 1.85 Å. One C lies 0.55 Å from a 3-fold site of N, with 1 N at 1.47 Å and 3 Si at 1.85 to 2.04 Å. Those two atoms are 1.47 Å apart. Its largest moments, in μB, are 0.38 on C and 0.34 on N."}}, {"method": "HSE06", "charge": 0, "stable_for_fermi_levels_eV": [0.85, 2.25], "net_spin_μB": 0, "structure": "One C lies 0.46 Å from a 3-fold site of N, with 1 N at 1.68 Å and 3 Si at 1.79 to 1.89 Å. One N lies 0.82 Å from a 2-fold site of O, with 2 Si at 1.67 to 1.75 Å and 1 C at 1.68 Å. Those two atoms are 1.68 Å apart.", "energy_eV": {"HSE06": 322.605}, "of_which_Kumagai_Oba_correction_eV": 0, "nearest_atoms": ["C 0.60 0.21 -0.55", "N -0.60 -0.21 0.55", "Si 0.89 0.16 1.21", "Si -2.28 0.14 0.87", "Si 0.52 1.86 -1.36", "Si 1.81 -1.00 -1.34"], "next_state_found": {"method": "HSE06", "higher_by_eV": {"HSE06": 0.17}, "net_spin_μB": 0, "structure": "One C lies on a 3-fold site of N, with 3 Si at 1.80 to 1.81 Å. One N lies on a 2-fold site of O, with 2 Si at 1.69 to 1.70 Å. Those two atoms are 2.77 Å apart. Its largest moments, in μB, are -0.76 on N and 0.73 on C. With opposed moments it may be a broken-symmetry stand-in, in which case the true spin state and the gaps to other spins may differ."}}, {"method": "HSE06", "charge": -1, "stable_for_fermi_levels_eV": [2.25, 3.44], "net_spin_μB": 1, "structure": "One C lies on a 3-fold site of N, with 3 Si at 1.79 to 1.82 Å. One N lies on a 2-fold site of O, with 2 Si at 1.62 Å. Those two atoms are 2.76 Å apart. Its largest moments, in μB, are 0.74 on C.", "energy_eV": {"HSE06": 324.86}, "of_which_Kumagai_Oba_correction_eV": 0.266, "nearest_atoms": ["C -1.31 0.39 0.18", "N 1.31 -0.39 -0.18", "Si -0.20 -0.85 -0.56", "Si 2.85 -0.78 -0.52", "Si -1.58 0.25 1.94", "Si -1.61 1.98 -0.59"], "next_state_found": {"method": "HSE06", "higher_by_eV": {"HSE06": 0.04}, "net_spin_μB": 1, "structure": "One C lies on a 3-fold site of N, with 3 Si at 1.80 to 1.81 Å. One N lies on a 2-fold site of O, with 2 Si at 1.62 Å. Those two atoms are 3.41 Å apart. Its largest moments, in μB, are 0.77 on C."}}, {"method": "HSE06", "charge": -2, "stable_for_fermi_levels_eV": [3.44, 6.61], "net_spin_μB": 0, "structure": "One C lies on a 3-fold site of N, with 3 Si at 1.73 to 1.74 Å. One N lies on a 2-fold site of O, with 2 Si at 1.61 to 1.62 Å. Those two atoms are 3.46 Å apart.", "energy_eV": {"HSE06": 328.302}, "of_which_Kumagai_Oba_correction_eV": 1.051, "nearest_atoms": ["C 0.93 0.30 1.43", "N -0.93 -0.30 -1.43", "Si -2.45 0.14 -1.71", "Si 0.61 0.14 -1.69", "Si 0.61 0.17 3.12", "Si 1.94 -0.90 0.69", "Si 0.60 1.83 0.66"], "next_state_found": {"method": "HSE06", "higher_by_eV": {"HSE06": 0.2}, "net_spin_μB": 0, "structure": "One C lies on a 3-fold site of N, with 3 Si at 1.73 to 1.77 Å. One N lies 0.34 Å from a 2-fold site of O, with 2 Si at 1.61 to 1.64 Å. Those two atoms are 2.98 Å apart."}}, {"method": "HSE06", "charge": -3, "stable_for_fermi_levels_eV": null, "net_spin_μB": 1, "structure": "One C lies 0.32 Å from a 3-fold site of N, with 3 Si at 1.74 to 1.78 Å. One N lies on a 2-fold site of O, with 2 Si at 1.60 to 1.63 Å. Those two atoms are 2.91 Å apart. Its largest moments, in μB, are 0.31 on Si.", "energy_eV": {"HSE06": 336.209}, "of_which_Kumagai_Oba_correction_eV": 2.195}], "search": {"charges_tried": [-4, -3, -2, -1, 0, 1, 2, 3, 4], "r2SCAN_relaxations_in_the_small_cell": 515, "r2SCAN_relaxations_in_the_main_cell": 68, "HSE06_relaxations": 43}, "host_crystal": {"lattice": "relaxed in r²SCAN", "primitive_cell_Å": ["0.0000 0.0000 4.8561", "4.4422 2.7507 0.0000", "-4.4422 2.7507 0.0000"], "atoms_Å": ["Si -2.8714 3.5795 4.8557", "Si 2.8714 1.9219 2.4276", "Si 2.8714 3.5795 4.8557", "Si -2.8714 1.9219 2.4276", "O 0.0000 1.1598 0.2482", "O 0.0000 4.3416 2.6763", "N -2.5025 3.4336 3.1812", "N 2.5025 2.0679 0.7531", "N 2.5025 3.4336 3.1812", "N -2.5025 2.0679 0.7531"], "static_permittivity_in_r2SCAN_xx_yy_zz": [5.3, 6.1, 6.4], "supercells": {"small": {"atoms": 80, "nearest_image_Å": 10.4}, "main": {"atoms": 160, "nearest_image_Å": 13.5, "matrix": [[-2, 2, 1], [-2, -2, -1], [0, -2, 1]], "k_point": [0.23, 0.27, -0.25]}, "large": {"atoms": 320, "nearest_image_Å": 17.2}}}, "notes_on_the_results": {"notes_with_values_in_HSE06_unless_they_name_another_method": ["C_N–N_O(+4) has a state in which atoms of the host have joined or left their sites, which isn't counted, whether the host or a guest holds the further holes. It would lie under the less positive charges for a Fermi level below 0.13 eV."]}, "run_times": ["search of many r²SCAN relaxations, four at a time, in the small cell, 11 runs (80 atoms): 638 to 1,223 s each on 16 vCPUs (AMD EPYC).", "r²SCAN relaxation, in the main cell, 70 runs: 28 to 219 s each on 8 vCPUs (AMD EPYC, Intel Xeon).", "HSE06 band edges, in the primitive cell (10 atoms): 25 s on 32 vCPUs (AMD EPYC).", "r²SCAN band edges, in the primitive cell, 2 runs (10 atoms): 5 to 22 s each on 32 vCPUs (AMD EPYC).", "HSE06 relaxation, in the main cell, 44 runs: 5 to 17 s each on one H100.", "r²SCAN relaxation, in the large cell, 6 runs: 4 to 8 s each on one H100.", "PBE0 relaxation, in the main cell, 6 runs: 5 to 8 s each on one H100.", "PBE0 band edges, in the primitive cell (10 atoms): 18 s on 32 vCPUs (AMD EPYC)."]}